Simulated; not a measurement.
{"formula": "La2Ir3PdGe4", "space_group": "P-4m2", "property": "electric field gradients and quadrupole couplings", "method": {"name": "r²SCAN", "program": "our DFT code", "known_error": "These runs use's own PAW data, which differ from the ground state's."}, "notes": ["The gradients are for atoms at rest. Vzz is the tensor's principal value of largest size. A coupling is the size of eQVzz/h, for the isotope's tabulated quadrupole moment Q (Stone, IAEA, INDC(NDS)-0833, 2021). A site's number counts its element's sites in the structure's order.", "Spin–orbit coupling is left out, which can move the gradients at and beside Ir. In our tests it moved some heavy elements' by next to nothing, and Bi's in Bi₂Se₃ by over half."], "caution": "Some of these results are doubtful; see the notes after them.", "structure": {"cell": {"a": 4.335, "c": 10.079}, "sites": [["La", "2g", 0, 0.5, 0.2584], ["Ir", "1a", 0, 0, 0], ["Ir", "2g", 0, 0.5, 0.6252], ["Pd", "1b", 0.5, 0.5, 0], ["Ge", "1c", 0.5, 0.5, 0.5], ["Ge", "1d", 0, 0, 0.5], ["Ge", "2g", 0, 0.5, 0.8689]], "relaxed_in": "r²SCAN", "starting_structure": "a calculated one from the Alexandria database"}, "values": {"sites": {"La": {"Vzz_1e21_V_per_m2": 5.31, "asymmetry": 0.53, "isotope": "139La", "quadrupole_coupling_size_MHz": 26.4, "highest_NQR_line_MHz": 5.5}, "Ir1": {"Vzz_1e21_V_per_m2": -3.0, "asymmetry": 0.0, "Vzz_axis": "along c", "isotope": "191Ir", "quadrupole_coupling_size_MHz": 59.2, "highest_NQR_line_MHz": 29.6}, "Ir2": {"Vzz_1e21_V_per_m2": 3.13, "asymmetry": 0.8, "Vzz_axis": "at right angles to c", "isotope": "191Ir", "quadrupole_coupling_size_MHz": 61.7, "highest_NQR_line_MHz": 34.0}, "Pd": {"Vzz_1e21_V_per_m2": 5.72, "asymmetry": 0.0, "isotope": "105Pd", "quadrupole_coupling_size_MHz": 91.3, "highest_NQR_line_MHz": 27.4}, "Ge1": {"Vzz_1e21_V_per_m2": -5.91, "asymmetry": 0.0, "isotope": "73Ge", "quadrupole_coupling_size_MHz": 28.0, "highest_NQR_line_MHz": 4.66}, "Ge2": {"Vzz_1e21_V_per_m2": -6.03, "asymmetry": 0.0, "isotope": "73Ge", "quadrupole_coupling_size_MHz": 28.6, "highest_NQR_line_MHz": 4.76}, "Ge3": {"Vzz_1e21_V_per_m2": 5.03, "asymmetry": 0.94, "isotope": "73Ge", "quadrupole_coupling_size_MHz": 23.9, "highest_NQR_line_MHz": 3.68}}}, "ground_state": {"method": "r²SCAN", "program": "our DFT code", "energy_above_hull_meV_per_atom": 19, "magnetic_order": "none"}, "notes_on_the_results": {"notes": ["At Ir2, a coarser mesh of k-points changes the gradient by 8%.", "By Löwdin's projections in our DFT code, Ir1's d orbitals hold 8.09 electrons, and dxy + dx²−y² − (dxz + dyz)/2 − dz² is −0.16, with z along the axis of Vzz; Ir2's d orbitals hold 8.09 electrons, and dxy + dx²−y² − (dxz + dyz)/2 − dz² is +0.03, with z along the axis of Vzz. These counts move charge from anions to cations, so they compare only between sites with like neighbours, and to about 0.03 electron. A positive imbalance makes Vzz more positive, but uneven p orbitals, which aren't counted, often outweigh it.", "The gradient at Pd is what is left of large parts that cancel. In our repeats of gradients over 0.3 × 10²¹ V/m² that passed our other checks, our DFT code's and VASP's sizes differed by over a quarter at 3 of 36 sites of Pd.", "The gradient at Ir1 and Ir2 is less sure than the known error says.", "At La, Pd, Ge1, Ge2 and Ge3, a coarser mesh of k-points may change the gradient by up to a quarter, or by 0.04 × 10²¹ V/m² where it is small.", "Where the asymmetry is near 1, Vzz's sign and axis say little."]}, "run_times": {"this_property": ["Our DFT code, r²SCAN single point with electric field gradients (10 atoms, 2,048 k-points): 4.2 min on 4 vCPUs (Intel Xeon).", "Our DFT code, r²SCAN single point with electric field gradients on a coarser k-mesh as a check (10 atoms, 968 k-points): 98 s on 4 vCPUs (Intel Xeon).", "Our DFT code, r²SCAN single point (10 atoms, 486 k-points): 44 s on 4 vCPUs (AMD EPYC).", "Together these used 26 vCPU-minutes."]}}